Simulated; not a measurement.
{"formula": "Sr4Pd4O11", "space_group": "Pm", "property": "band gap under pressure", "method": {"name": "r²SCAN, from cells of slightly less and more volume with the shape and atoms relaxed, at 0 K", "program": "dft", "known_error": "In our tests of r²SCAN on nine mostly stiff crystals without moments, the gap's dE/d ln V was on average 1.0 eV from the measured one and its dE/dP 7 meV per GPa, though a soft crystal's error per GPa can be many times that."}, "caution": "The crystal's structure or ground state is in some doubt; see the notes after the results.", "structure": {"cell": {"a": 5.531, "b": 7.998, "c": 5.599, "beta": 90.17}, "sites": [["Sr", "1a", 0, 0, 0], ["Sr", "1a", 0.4767, 0, 0.5019], ["Sr", "1b", -0.0009, 0.5, 0.9161], ["Sr", "1b", 0.5148, 0.5, 0.408], ["Pd", "2c", 0.4968, 0.2526, 0.9567], ["Pd", "2c", 0.9938, 0.2527, 0.4589], ["O", "1a", 0.5376, 0, 0.9615], ["O", "1a", 0.9166, 0, 0.4513], ["O", "1b", 0.0797, 0.5, 0.4671], ["O", "2c", 0.1934, 0.2228, 0.7591], ["O", "2c", 0.2945, 0.2249, 0.2581], ["O", "2c", 0.7022, 0.301, 0.6733], ["O", "2c", 0.7871, 0.2984, 0.1639]], "relaxed_in": "r²SCAN", "starting_structure": "a calculated one from the Open Quantum Materials Database"}, "values": {"gap_slope_with_pressure_meV_per_GPa": 17.1, "gap_slope_with_log_volume_eV": -2.29, "least_direct_gap_slope_with_log_volume_eV": -1.52, "hydrostatic_bulk_modulus_GPa": 134}, "ground_state": {"method": "r²SCAN", "program": "dft", "energy_above_hull_meV_per_atom": 93, "band_gap_eV": 0.25, "magnetic_order": "none"}, "notes_on_the_results": {"notes": ["With 1% less and more volume (steps of 0.01 in ln V), and the shape and atoms relaxed, the pressure changes by +1.37 and −1.30 GPa, which is a bulk modulus of 134 GPa. Each 1% of volume changes a by 0.26%, b by 0.45% and c by 0.29%, and the angles too.", "The r²SCAN gap changes by +23 meV when squeezed and by −22 meV when stretched, so dE/d ln V is −2.29 eV and dE/dP is 17.1 meV per GPa.", "The least direct gap changes by +16 meV when squeezed and by −15 meV when stretched, so its dE/d ln V is −1.52 eV and its dE/dP is 11.3 meV per GPa.", "The remaining notes are on the crystal's structure and ground state.", "In r²SCAN, a gap as narrow as this crystal's is often half the real one, or less."]}, "run_times": {"this_property": ["r²SCAN relaxation in a fixed cell, 7 runs (19 atoms, 150 k-points): from 23 s (5 steps) to 1.8 min (6 steps) on 16 vCPUs, summing to 6.7 min.", "r²SCAN single point with band energies, 3 runs (19 atoms, 96 k-points, bands at 171 k-points): 15 to 36 s each on 16 vCPUs, summing to 75 s.", "Together these used 2.1 vCPU-hours."]}}